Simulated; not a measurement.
{"fragment": "Ni(CO)4", "formula": "NiC4O4", "covered_by": "Si*, 6 in the cell, or 5.2 a nm²", "face": "NiSi(111)", "about": "Part of a network of reactions for the thermal atomic layer deposition of NiSi on itself. The slab was cut from the crystal at rev-vdW-DF2's lattice (a = 5.156, b = 3.364, c = 5.600 Å), and is 8.2 Å thick, with its lowest 57% of atoms held and Ni and Si outermost. In rev-vdW-DF2 it had the lowest surface energy, by only 1 to 3%, of 39 endings of 9 low-index faces that aren't polar, each in its smallest cell, at chemical potentials midway between those of the film's equilibria with its two neighbouring solids. In rev-vdW-DF2's tests of this slab with Cl, CO and an adatom, a finer k-mesh than the energies' moved an energy of adsorption by up to 0.01 eV (0.8%), a wider cell (where the site was the same) by 0.009 eV (0.7%), and more held layers by 0.03 eV (2.3%), where the percentages are of those energies' mean size.", "method": "Plane-wave PAW DFT in our DFT code. rev-vdW-DF2 made the structures and vibrations, from starts that learned potentials proposed, and r²SCAN+rVV10, optB88-vdW and RPBE are single points on those structures. optB88-vdW is close kin to rev-vdW-DF2, so their agreement shows little. RPBE has no dispersion, so it binds large fragments too weakly, to the slab and to each other. A star marks what is adsorbed. Energies are electronic, with no zero-point energy unless they say so. PET-MAD ran with D3 dispersion. The slab is Ni42Si48, with its lowest 51 atoms held, in a cell of 1.16 nm² by 30 Å, with a dipole correction. Its k-mesh is 2×2 shifted for structures and 3×3 shifted for energies, which are extrapolated from a Gaussian smearing of 0.2 eV. Each energy had a search for lower electronic states. rev-vdW-DF2's also tested for a magnet, and the other methods have spin only where it found one. In a bond or a structure the slab's atoms are marked (s) and the layer's (l), and z is from the slab's highest atom under the layer alone. Atoms count as bonded within 1.22 times the sum of their covalent radii plus 0.1 Å, and hollows of different stacking aren't told apart. Wavenumbers are with the slab held still, so by the reduced mass the stretch of a bond to one of its atoms is too low, by up to about half where that atom is much the lighter. The layer is held still too, so the stretch of a heavy atom's bond to one of its light atoms can be several times too low. The layer serves as the surface. Its atoms stay near their places in the lowest arrangement found in which all touch the slab, and none of the slab's moves by over about 1.8 Å. Each energy is taken against that layer alone. Whatever the equation names is added to the whole layer. Whether such a layer would form, or last at a process's temperature, isn't tested here.", "the_layer_alone_in_rev-vdW-DF2": {"copies_by_their_bonds": {"Si to 1 Ni and 3 Si": 2, "Si to 2 Ni and 3 Si": 2, "Si to 1 Ni and 1 Si": 1, "Si to 2 Ni and 1 Si": 1}, "contacts_of_bonding_length_between_copies": {"Si–Si": 3}}, "known_errors": ["Against 9 binding energies of H, O and small molecules on Ru, Rh and Ir, derived from measurements, the mean absolute error was 0.33 eV (29% of the mean size) in rev-vdW-DF2, 0.49 (43%) in r²SCAN+rVV10, 0.33 (29%) in optB88-vdW and 0.29 (25%) in RPBE. In rev-vdW-DF2, all of them were too strong. RPBE's error is mostly that of NH₃ and two alkanes, which it binds too weakly or not at all. In rev-vdW-DF2, 7 differences between them of over 0.2 eV (0.61 on average) were 25% off, and 100% had the right sign. So rev-vdW-DF2 missed our pass mark (0.2 eV and 25%, with differences under 50% off and 85% right in sign). Trends between faces are barely tested. No measured case had a halogen, a precursor or a large ligand, or was on Mo or a compound.", "In all 26 whole reactions that were checked against tabulated enthalpies (of metal halides, carbonyls and RuO₄), all four methods put the way from the gaseous precursor to the film too far uphill, by a mean 1.6 to 1.9 eV a molecule (47% to 57% of the mean size). Their spread doesn't show this error, and how it's shared among the steps is unknown.", "That check is of clean faces. Among spectators only two values were checked, water's binding among O on Ru and CO's barrier to burning among O on Rh (with 0.44 of a layer, against the measured 0.5), and the mean absolute error was 0.18 eV (20% of the mean size) in rev-vdW-DF2, 0.33 (37%) in r²SCAN+rVV10, 0.18 (21%) in optB88-vdW and 0.27 (30%) in RPBE. These are too few for a pass.", "A lower arrangement may exist. A fragment that is no step's reactant has seldom had such a start.", "Of 161 random states and tops on covered faces, a search twice as long from another seed found one lower by over 0.1 eV for 29 (18%), by 1.12 eV at most, and only a higher one for 25. It found one for 1 of the 2 that had none.", "In 14 random cases with no spin in the narrower cells, VASP's r²SCAN+rVV10 gave the saddles' heights over their two ends within 0.008 eV of this program's on average (1.0% of their mean size), and 0.04 eV at worst."], "search": "The learned potential PET-MAD relaxed 112 starts, and then 96 changes to the lowest. The starts brought the free molecule down onto the layer, and as that could bond its centre to the surface, 72 more were docked. Another learned potential relaxed the lowest again, with more starts. DFT relaxed 5 of the proposed structures.", "reaction": "Ni(CO)4(g) → Ni(CO)4*", "its_energy_eV": {"covered": {"rev-vdW-DF2": -0.48, "r²SCAN+rVV10": -0.73, "optB88-vdW": -0.43, "RPBE": 1.43, "range": "2.16 eV, 281% of their mean size (0.30 eV without RPBE)", "signs": "differ, but only by RPBE's"}, "clean": {"rev-vdW-DF2": -1.15, "r²SCAN+rVV10": -1.47, "optB88-vdW": -1.08, "RPBE": 0.5}}, "rise_from_the_clean_face_eV": {"rev-vdW-DF2": 0.67, "r²SCAN+rVV10": 0.74, "optB88-vdW": 0.65, "RPBE": 0.93, "range": "0.28 eV, 37% of their mean size (0.09 eV without RPBE)", "signs": "agree"}, "in_rev-vdW-DF2": {"bonded": "Ni to 2 Ni and 1 Si; C to 1 Ni (×2); C to 2 Si; O to 1 Si", "bonded_on_the_clean_face": "Ni to 1 Ni and 2 Si; C to 1 Ni; C to 1 Ni and 2 Si; O to 1 Si", "bonds_to_the_slab_Å": {"Ni1–Si(s)": [2.39], "Ni1–Ni(s)": [2.53, 2.59], "C2–Ni(s)": [1.99], "C4–Si(l)": [1.88], "C4–Si(s)": [1.93], "O5–Si(l)": [1.72], "C8–Ni(s)": [1.93]}, "own_bonds_Å": {"Ni1–C2": 1.89, "C2–O3": 1.17, "Ni1–C4": 2.08, "C4–O5": 1.41, "Ni1–C6": 1.77, "C6–O7": 1.15, "Ni1–C8": 1.93, "C8–O9": 1.17}, "bader_charge_e": -2.49, "bader_charges_e": {"Ni1": 0.46, "C2": 0.77, "O3": -1.1, "C4": -0.91, "O5": -1.29, "C6": 1.01, "O7": -1.09, "C8": 0.78, "O9": -1.11}, "work_function_eV": {"the_layer_alone": 4.86, "with_it": 5.05}, "structure_Å": "Ni1 0.00 0.00 1.88; C2 1.26 1.42 1.92; O3 1.71 2.16 2.71; C4 -2.00 0.18 1.35; O5 -2.72 -0.96 1.75; C6 -0.47 0.01 3.59; O7 -0.84 0.04 4.67; C8 0.92 -1.69 1.81; O9 1.46 -2.40 2.58; Ni(s) 0.57 -1.59 -0.08; Si(s) -0.98 0.25 -0.28; Ni(s) 1.21 1.11 -0.04; Si(l) -3.22 1.62 1.41; Si(l) -3.16 -2.13 0.57"}, "doubts": ["Some of these results are doubtful; see the notes after them."], "notes_on_the_results": {"doubts": ["Ni(CO)4* moves an atom of the slab or the layer by 0.87 Å, so it doesn't simply lie on the face as that was cut.", "In rev-vdW-DF2 1 of 5 starts of Ni(CO)4* didn't stay as they were. The lowest of those became Ni(CO)3* + CO*, 0.11 eV above the given state, which may be short-lived.", "In rev-vdW-DF2 2 of 5 starts of Ni(CO)4* on the clean face didn't stay as they were. The lowest of those became Ni(CO)3* + CO*, 0.41 eV below the given state, which may be short-lived."]}, "run_times": ["a search for a fragment's layers with the learned potential PET-MAD (111 atoms): 1,681 s on 16 vCPUs (AMD EPYC).", "anneals by molecular dynamics, and relaxations with a learned potential, and not DFT (96 atoms): 112 s on one shared H100.", "relaxations with a learned potential, and not DFT, 2 runs (96 to 105 atoms): 1 to 36 s each on one shared H100.", "rev-vdW-DF2 relaxation of a slab in our DFT code, 10 runs (96 to 105 atoms): 50 to 1,297 s each on 16 vCPUs (AMD EPYC, Intel Xeon).", "rev-vdW-DF2 single point on a slab in our DFT code, with a search for lower electronic states, 5 runs (96 to 105 atoms): 38 to 598 s each on 16 vCPUs (AMD EPYC, Intel Xeon).", "a search for a fragment's poses with the learned potential PET-MAD (105 atoms): 1,434 s on 16 vCPUs (Intel Xeon).", "r²SCAN+rVV10 single point on a slab in our DFT code, with a search for lower electronic states, 2 runs (96 to 105 atoms): 202 to 213 s each on 16 vCPUs (AMD EPYC).", "optB88-vdW single point on a slab in our DFT code, with a search for lower electronic states, 2 runs (96 to 105 atoms): 52 to 75 s each on 16 vCPUs (AMD EPYC).", "RPBE single point on a slab in our DFT code, with a search for lower electronic states, 2 runs (96 to 105 atoms): 48 to 57 s each on 16 vCPUs (AMD EPYC).", "rev-vdW-DF2 force constants of an adsorbate by finite differences in our DFT code, 2 runs (105 atoms): 618 to 990 s each on 16 vCPUs (AMD EPYC, Intel Xeon)."]}